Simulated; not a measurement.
{"formula": "Sr3Cr2O8", "space_group": "R-3m", "property": "relaxed structure and ground state", "method": {"name": "PBE+D3", "program": "dft", "in_general": "The crystal is relaxed with density functional theory in a plane-wave PAW code, using PBE+D3, with spin. That is PBE, a GGA functional, with the D3(BJ) correction for dispersion forces. DFT starts from a learned potential's guess (PET-MAD or PET-OMat) where that lies near the starting structure, and from the starting structure too where the guess goes far. A few collinear magnetic orders are tried wherever a moment survives, and the relaxation keeps the starting symmetry unless such an order lowers it. All this is at 0 K, for perfectly ordered crystals, without zero-point energy, spin–orbit coupling or a Hubbard U.", "caveats": ["The ground state's runs didn't search the filling of the open d or f shell, so a state of lower energy, perhaps with a gap, may have been missed."]}, "structure": {"cell": {"a": 5.565, "c": 20.195}, "sites": [["Sr", "3a", 0, 0, 0], ["Sr", "6c", 0, 0, 0.2032], ["Cr", "6c", 0, 0, 0.4058], ["O", "6c", 0, 0, 0.3224], ["O", "18h", 0.167, 0.833, 0.1017]], "relaxed_in": "PBE+D3", "starting_structure": "a measured one from the Crystallography Open Database", "before_relaxation": {"space_group": "R-3m", "cell": {"a": 5.562, "c": 20.221}, "sites": [["Sr", "3a", 0, 0, 0], ["Sr", "6c", 0, 0, 0.203], ["Cr", "6c", 0, 0, 0.405], ["O", "6c", 0, 0, 0.323], ["O", "18h", 0.164, 0.836, 0.103]]}}, "values": {"volume_Å3_per_atom": 13.89, "density_g_per_cm3": 4.55, "formation_energy_eV_per_atom": -2.566, "band_gap_eV": 0.0, "magnetic_order": "ferromagnetic", "net_spin_moment_μB_per_formula_unit": 2.0, "largest_atomic_spin_moment_μB": 0.72}, "measured": ["Measured at an unlisted temperature: a = 5.562 Å and c = 20.221 Å (Cuno and Müller-Buschbaum, Zeitschrift für anorganische und allgemeine Chemie, 1989; COD 2002131). The relaxed volume is the same. In the measured cell, the relaxed fractional coordinates put every atom within 0.04 Å of its measured place."], "notes_on_the_results": {"notes": ["Relaxed Sr₃Cr₂O₈: space group R-3m, 13 atoms in the primitive cell, 13.89 Å³ per atom, 4.55 g/cm³", "Neighbours: Sr1 has 12 O (6 at 2.61 and 6 at 3.22 Å) [distorted SrO₁₂ icosahedron]. Sr2 has 10 O (1 at 2.41, 3 at 2.61 and 6 at 2.84 Å). Cr has 4 O (1 at 1.69 and 3 at 1.71 Å) [CrO₄ tetrahedron]. O1 has 1 Cr at 1.69 Å and 4 Sr (1 at 2.41 and 3 at 3.22 Å). O2 has 1 Cr at 1.71 Å and 4 Sr (2 at 2.61 and 2 at 2.84 Å). The shortest Sr–Cr distance is 3.42 Å, Sr–Sr 3.54 Å and Cr–Cr 3.80 Å.", "Formation energy: −2.566 eV per atom, from fcc Sr (space group Fm-3m), antiferromagnetic bcc Cr (space group Im-3m) and O₂ molecules.", "Magnetism: ferromagnetic, with a net moment of 2.00 μB per formula unit (μ₀M = 0.129 T). The moments within atomic spheres, whose radii are about 0.4 of each atom's shortest bond and so grow with it, are Cr 0.72 μB.", "This is the lowest state found from 18 collinear starts. On the structure relaxed from parallel spins, rougher runs with fewer k-points give the states these energies in meV per Cr, by the share of Cr–Cr pairs that are opposed: parallel, 0; none at 3.80 Å and all at 4.35 Å, +9.2; all at 3.80 Å and none at 4.35 Å, +10.2; all at 3.80 Å and all at 4.35 Å, +14.5. With the full k-points, and relaxed only where that promised a gain, the best other state lies 9.1 meV per Cr higher. The list leaves out further states, from +17.9 up.", "The Cr ions lie on a symmetry axis with their d level partly filled. Uniform strains that split it led to no clearly lower state, but no run started from a Jahn–Teller distortion that alternates from ion to ion. So PBE+D3 could have missed a gap that needs such a distortion, or an order of the orbitals or charges.", "Band gap (PBE+D3): none, so it is a metal. The density of states at the Fermi level, averaged over about 0.1 eV, is 0.74 per eV per atom. Its spin polarisation is 100%, in favour of the majority spin. It is a half-metal: the minority spin has a gap of 3.43 eV, with the Fermi level 2.71 eV above the gap's lower edge."]}, "run_times": {"this_calculation": ["PBE+D3 single point, 16 runs: from 4 s (13 atoms, 128 k-points, light settings) to 36 s (13 atoms, 108 k-points, spin-polarised, light settings) on 4 vCPUs, summing to 4.2 min.", "PBE+D3 single point, 8 runs (spin-polarised): from 6 s (26 atoms, 64 k-points, light settings) to 47 s (26 atoms, 392 k-points) on 16 vCPUs, summing to 2.1 min.", "PBE+D3 relaxation, 3 runs (13 atoms, spin-polarised): from 45 s (525 k-points, 2 steps) to 64 s (245 k-points, 6 steps) on 16 vCPUs (AMD EPYC), summing to 2.9 min.", "PBE+D3 single point with band energies, 3 runs (13 atoms, 784 k-points, spin-polarised): from 13 s (bands at 30 k-points) to 25 s (bands at 154 k-points) on 16 vCPUs (Intel Xeon), summing to 57 s.", "s-dftd3, D3 dispersion energies at several volumes (13 atoms): 1 s on 4 vCPUs (AMD EPYC).", "Together these used 1.9 vCPU-hours."]}}